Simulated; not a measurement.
{"material": "amorphous SiO₂/largely crystalline HfO₂ with an oxide layer of 75% Zr and 25% Sn", "family": "dipole layers between amorphous silica and largely crystalline hafnia", "design": {"dopant": "Zr", "codopant": "Sn", "share": 25}, "added_cations_1e14_per_cm2": {"Sn": 1.81, "Zr": 5.44}, "method": "Learned potentials made this structure. NEP89 quenched the two films, and PET-MAD relaxed them, and then, with every mass set to 25 u, melted the middle of the stack at 5000 K, held it at 3200 K for 4.5 ps, cooled it to 1400 K in 9 ps and then to 100 K, and relaxed it. r²SCAN at 500 eV (PAW, Γ point, dipole correction) then relaxed it for up to 12 steps, towards 0.12 eV/Å. Atoms tagged 0 stayed where the potentials put them, and those tagged 2 moved as one body. The undoped stacks' and crystalline oxides' values were calculated beforehand in the DFT code, with the same PAW files. A threshold shift is the vacuum step of a blank, which is the same stack with a layer of HfO₂, less this stack's.", "check_against_measurements": "This method missed its check: for six elements, differences between mean shifts were 0.32 V off, where 0.25 was allowed and predicting no change gives 0.44. That supports a large change's direction, and not its size. The other quantities are unchecked. No measured shift was compared for Sn. No measured shift was compared for Zr.", "limits": "There is no silicon channel, gate metal or fixed charge, and the layer was put at the interface by hand. The potentials have no explicit long-range electrostatics. PET-MAD's energies favour large dipoles more than r²SCAN's do, so it probably exaggerates differences between layers. The slab's free faces can set its gap. The melt's height is fixed by an assumed volume for each oxide, which the added thickness mostly repeats.", "note": "This is one small glass. Its step scatters from glass to glass by 0.6 to 1.2 V, depending on the layer, so only the mean of many is a prediction. A state's shares are as the DFT code divides it among the atoms, and another division would give other shares.", "zero_of_the_shifts": "The blank only adds HfO₂ to HfO₂, which should shift nothing, yet its vacuum step lies 0.26 ± 0.05 V from that of the stack with no layer, for an unknown cause. So the zero of these shifts is unsure by about that much, and those from the blank were mostly more negative than the measured ones. This layer's mean shift is negative from the blank and positive from the stack with no layer, so the calculation doesn't show which way it moves a threshold.", "threshold_shift_of_all_cells_V": {"mean": -0.15, "standard_error": 0.069, "cells": 124, "mean_from_the_stack_with_no_layer": 0.107}, "r2SCAN": {"vacuum_step_hafnia_less_silica_eV": -2.095, "slab_gap_eV": 2.49, "highest_filled_state_shares": {"Si": 0.02, "O": 0.95, "Hf": 0.0, "Zr": 0.02, "Sn": 0.0}, "lowest_empty_state_shares": {"Si": 0.0, "O": 0.54, "Hf": 0.11, "Zr": 0.0, "Sn": 0.35}, "threshold_shift_V": 0.243, "largest_force_left_eV_per_angstrom": 0.301, "dopants": {"Sn": {"effective_coordination_number": 5.06, "oxygen_bond_angstrom": 2.07, "share_of_its_oxygens_on_Si": 0.18, "share_of_its_oxygens_on_Hf": 0.91}, "Zr": {"effective_coordination_number": 4.65, "oxygen_bond_angstrom": 2.035, "share_of_its_oxygens_on_Si": 0.41, "share_of_its_oxygens_on_Hf": 0.56}}, "Si_O_Si_bridges": 41, "oxygens_on_one_Si": 14, "O_O_bonds": 0}, "structure_from_the_learned_potentials": {"cell_angstrom": [10.5, 10.5, 29.0], "elements": "Si Si Si O O O O O Si O O O O O O O O O Si O Si O O O Si O O O O O Si O Si O O Si Si O Si Si Si O O O Si O O O Si O O Si O Si Si O O O O O O O O Si O O O Si Si O Si Si Hf O O Hf Hf O Hf O O O O O O Hf O Hf O Hf Hf O O Hf Hf O O O O Hf O O Hf O O O O Hf Hf Hf O Hf O O O O O Hf O O O O O Hf O Hf Hf O Hf O O O Hf O Hf O O O O O Hf O O O O O O O O Zr O O O O Zr O Zr Zr Sn O O O Zr O O O Sn Zr", "tags": "101000110010010110110100101010110101100011110110011011010001100101011000122122212221121222221212122211121121112211112121112121221111222221211121111111111111111111111111", "positions_angstrom": [[5.312, 9.492, 10.634], [5.356, 6.507, 5.805], [5.506, 1.636, 9.12], [4.18, 5.397, 5.644], [1.628, 4.806, 5.572], [1.114, 8.47, 7.739], [4.781, 2.603, 10.181], [6.519, 4.621, 10.543], [8.049, 5.33, 6.016], [6.78, 2.412, 8.469], [1.273, 0.602, 14.697], [6.089, 2.103, 5.953], [2.906, 4.525, 7.868], [4.021, 5.081, 10.186], [0.042, 10.028, 5.94], [8.437, 3.116, 11.433], [6.713, 2.974, 14.828], [6.75, 5.894, 5.211], [2.923, 5.578, 9.102], [0.866, 4.099, 16.137], [1.043, 8.726, 6.146], [5.535, 8.148, 9.701], [2.514, 9.02, 5.587], [9.442, 9.755, 8.273], [0.611, 1.735, 9.444], [4.476, 9.098, 7.491], [8.336, 8.548, 12.705], [7.927, 3.803, 6.525], [1.886, 9.704, 12.626], [8.487, 1.21, 6.722], [8.087, 4.617, 10.961], [1.881, 1.109, 10.288], [0.017, 8.71, 8.897], [8.246, 5.572, 12.233], [3.513, 2.834, 5.931], [2.503, 0.132, 13.794], [9.282, 1.766, 11.629], [0.571, 7.324, 5.486], [4.574, 1.642, 6.304], [4.758, 7.742, 8.325], [5.069, 4.059, 10.867], [9.722, 1.227, 10.158], [5.91, 0.252, 9.803], [7.239, 10.168, 14.498], [0.358, 5.767, 5.925], [0.916, 3.252, 9.963], [0.986, 9.031, 10.192], [5.62, 6.753, 7.387], [9.351, 6.058, 8.451], [1.579, 5.752, 9.969], [8.901, 5.007, 9.597], [4.083, 9.208, 5.91], [2.611, 7.404, 11.645], [1.563, 6.145, 11.558], [9.804, 0.37, 7.144], [9.633, 7.425, 9.237], [4.896, 7.964, 5.186], [0.142, 5.61, 7.546], [4.504, 1.344, 7.909], [8.311, 0.692, 12.339], [1.949, 4.807, 12.499], [0.369, 1.413, 7.849], [4.37, 0.25, 5.486], [4.583, 10.037, 15.987], [9.456, 5.36, 5.19], [0.161, 6.744, 11.98], [3.315, 7.041, 8.491], [2.259, 8.958, 11.236], [7.502, 9.897, 12.911], [8.207, 6.273, 7.337], [3.06, 4.377, 6.245], [7.349, 2.369, 6.933], [9.988, 5.868, 16.348], [9.796, 5.188, 23.758], [6.3, 7.995, 23.814], [8.155, 0.041, 19.412], [1.05, 9.146, 23.382], [9.798, 10.438, 23.759], [8.047, 3.896, 23.387], [0.318, 6.166, 14.581], [1.048, 7.676, 21.992], [1.046, 5.152, 21.8], [2.797, 5.188, 23.754], [6.492, 2.85, 17.331], [7.66, 10.18, 17.225], [2.798, 1.312, 22.284], [7.145, 8.807, 19.466], [8.05, 9.145, 23.387], [6.295, 2.746, 23.814], [6.297, 1.309, 22.289], [1.047, 3.896, 23.382], [8.046, 2.425, 22.001], [2.946, 6.455, 15.607], [2.799, 6.562, 22.284], [7.194, 3.079, 19.223], [4.556, 10.402, 21.801], [9.464, 8.859, 15.231], [2.799, 7.998, 23.809], [4.553, 5.152, 21.802], [4.548, 3.896, 23.384], [0.013, 3.551, 19.002], [5.325, 3.597, 19.697], [0.667, 7.938, 18.65], [8.049, 7.675, 21.998], [1.139, 8.833, 17.005], [9.792, 1.189, 20.29], [8.047, 5.149, 21.804], [6.844, 4.78, 16.544], [10.157, 2.743, 17.224], [4.677, 6.81, 16.497], [4.55, 7.676, 21.996], [9.796, 1.31, 22.287], [4.913, 5.145, 17.647], [2.835, 1.183, 20.084], [3.467, 9.813, 14.828], [8.54, 1.854, 18.293], [8.047, 10.4, 21.804], [7.711, 8.398, 16.15], [6.297, 5.186, 23.761], [0.781, 1.063, 17.692], [9.997, 9.44, 19.283], [2.812, 4.099, 19.349], [1.046, 10.401, 21.8], [0.994, 0.418, 19.62], [9.801, 7.998, 23.81], [4.436, 5.516, 19.59], [4.552, 9.146, 23.385], [1.046, 2.425, 21.993], [1.076, 5.009, 19.686], [6.61, 1.22, 20.085], [9.235, 7.469, 17.58], [9.918, 6.579, 20.088], [6.299, 6.56, 22.288], [4.548, 2.427, 21.995], [9.797, 6.561, 22.286], [6.298, 10.436, 23.763], [2.799, 10.439, 23.753], [0.188, 2.12, 12.426], [2.796, 2.748, 23.808], [4.143, 10.129, 17.578], [4.128, 9.292, 19.346], [2.658, 6.434, 20.213], [9.798, 2.748, 23.811], [5.664, 5.679, 15.237], [3.699, 9.579, 10.775], [6.813, 6.906, 17.319], [3.242, 1.446, 13.117], [5.236, 0.98, 15.602], [6.088, 9.613, 12.062], [7.889, 6.928, 19.245], [9.311, 1.435, 15.809], [8.852, 4.224, 16.44], [6.167, 6.406, 20.226], [0.912, 6.051, 17.931], [9.209, 6.9, 13.319], [4.319, 7.559, 18.542], [0.129, 10.246, 16.006], [1.905, 2.629, 11.645], [3.846, 2.505, 18.551], [3.477, 3.567, 15.067], [7.73, 4.909, 18.636], [4.736, 3.756, 12.413], [4.847, 2.689, 14.118], [2.184, 9.135, 19.532], [8.294, 6.508, 15.218], [5.512, 8.687, 15.927], [7.296, 1.345, 15.98], [2.066, 4.976, 14.762]]}, "structure_after_r2SCAN": {"cell_angstrom": [10.5, 10.5, 29.0], "elements": "Si Si Si O O O O O Si O O O O O O O O O Si O Si O O O Si O O O O O Si O Si O O Si Si O Si Si Si O O O Si O O O Si O O Si O Si Si O O O O O O O O Si O O O Si Si O Si Si Hf O O Hf Hf O Hf O O O O O O Hf O Hf O Hf Hf O O Hf Hf O O O O Hf O O Hf O O O O Hf Hf Hf O Hf O O O O O Hf O O O O O Hf O Hf Hf O Hf O O O Hf O Hf O O O O O Hf O O O O O O O O Zr O O O O Zr O Zr Zr Sn O O O Zr O O O Sn Zr", "tags": "101000110010010110110100101010110101100011110110011011010001100101011000122122212221121222221212122211121121112211112121112121221111222221211121111111111111111111111111", "positions_angstrom": [[5.194, 9.542, 10.549], [5.356, 6.507, 5.805], [5.515, 1.639, 9.108], [4.18, 5.397, 5.644], [1.628, 4.806, 5.572], [1.114, 8.47, 7.739], [4.831, 2.58, 10.22], [6.276, 4.832, 10.405], [8.049, 5.33, 6.016], [6.78, 2.412, 8.469], [0.734, 0.773, 14.366], [6.089, 2.103, 5.953], [2.906, 4.525, 7.868], [3.708, 4.942, 10.258], [0.042, 10.028, 5.94], [8.053, 3.231, 11.335], [6.193, 3.099, 15.057], [6.75, 5.894, 5.211], [2.817, 5.601, 9.068], [0.203, 4.248, 15.922], [1.043, 8.726, 6.146], [5.469, 8.146, 9.733], [2.514, 9.02, 5.587], [9.442, 9.755, 8.273], [0.441, 1.807, 9.428], [4.476, 9.098, 7.491], [8.154, 8.818, 12.43], [7.927, 3.803, 6.525], [1.793, 9.754, 12.543], [8.487, 1.21, 6.722], [7.847, 4.736, 10.814], [1.654, 1.243, 10.384], [0.017, 8.71, 8.897], [8.07, 5.742, 12.035], [3.513, 2.834, 5.931], [2.106, 0.309, 13.691], [8.995, 1.952, 11.544], [0.571, 7.324, 5.486], [4.574, 1.642, 6.304], [4.758, 7.742, 8.325], [4.936, 4.077, 10.834], [9.502, 1.377, 10.107], [5.928, 0.23, 9.738], [6.87, 10.23, 14.366], [0.358, 5.767, 5.925], [0.725, 3.365, 9.848], [0.919, 9.136, 10.168], [5.62, 6.753, 7.387], [9.351, 6.058, 8.451], [1.445, 5.877, 9.885], [8.805, 5.001, 9.54], [4.083, 9.208, 5.91], [2.566, 7.5, 11.552], [1.433, 6.328, 11.451], [9.804, 0.37, 7.144], [9.632, 7.423, 9.238], [4.896, 7.964, 5.186], [0.142, 5.61, 7.546], [4.504, 1.344, 7.909], [8.015, 0.916, 12.314], [1.694, 4.996, 12.442], [0.369, 1.413, 7.849], [4.37, 0.25, 5.486], [4.086, 10.225, 15.939], [9.456, 5.36, 5.19], [0.059, 6.996, 11.86], [3.315, 7.041, 8.491], [2.206, 9.056, 11.154], [7.234, 10.071, 12.772], [8.207, 6.273, 7.337], [3.06, 4.377, 6.245], [7.349, 2.369, 6.933], [9.329, 6.07, 16.082], [8.974, 5.364, 23.399], [5.477, 8.171, 23.454], [7.382, 0.123, 19.082], [0.227, 9.322, 23.023], [8.976, 10.614, 23.4], [7.224, 4.072, 23.028], [-0.141, 6.34, 14.426], [0.226, 7.853, 21.632], [0.224, 5.328, 21.441], [1.974, 5.365, 23.394], [5.192, 2.886, 17.559], [7.187, 10.234, 17.043], [1.976, 1.489, 21.924], [6.37, 8.965, 19.212], [7.228, 9.322, 23.027], [5.472, 2.922, 23.455], [5.475, 1.486, 21.93], [0.225, 4.073, 23.022], [7.223, 2.601, 21.641], [2.452, 6.64, 15.39], [1.976, 6.739, 21.924], [6.787, 3.297, 19.352], [3.734, 10.578, 21.442], [9.07, 9.06, 15.049], [1.976, 8.175, 23.45], [3.731, 5.329, 21.443], [3.726, 4.072, 23.025], [-0.855, 3.731, 18.761], [4.954, 3.964, 19.831], [0.036, 8.056, 18.515], [7.226, 7.852, 21.638], [0.573, 9.08, 16.969], [8.919, 1.432, 19.885], [7.225, 5.325, 21.444], [6.044, 4.653, 16.516], [9.455, 2.994, 16.885], [4.176, 6.977, 16.26], [3.728, 7.853, 21.636], [8.973, 1.486, 21.927], [4.242, 5.344, 17.49], [2.257, 1.377, 19.667], [2.851, 10.048, 14.932], [7.56, 2.159, 17.789], [7.225, 10.576, 21.445], [7.247, 8.504, 15.807], [5.475, 5.363, 23.401], [0.096, 1.333, 17.457], [9.283, 9.619, 19.055], [2.287, 4.126, 19.089], [0.224, 10.578, 21.44], [0.218, 0.58, 19.283], [8.979, 8.174, 23.45], [3.708, 5.813, 19.312], [3.729, 9.322, 23.025], [0.223, 2.601, 21.633], [0.435, 5.05, 19.339], [5.666, 1.393, 19.748], [8.632, 7.649, 17.322], [9.145, 6.721, 19.766], [5.477, 6.736, 21.928], [3.726, 2.603, 21.635], [8.975, 6.737, 21.926], [5.476, 10.612, 23.403], [1.977, 10.615, 23.393], [-0.135, 2.423, 12.338], [1.974, 2.925, 23.448], [3.712, 10.472, 17.53], [3.462, 9.477, 19.22], [1.822, 6.628, 19.828], [8.976, 2.924, 23.452], [5.108, 5.645, 15.113], [3.583, 9.702, 10.598], [6.261, 7.007, 17.02], [2.909, 1.612, 13.087], [4.827, 1.066, 15.408], [5.8, 9.727, 12.042], [7.172, 7.073, 18.898], [8.803, 1.58, 15.532], [8.142, 4.489, 16.258], [5.425, 6.646, 19.899], [0.255, 6.192, 17.684], [8.974, 7.146, 13.025], [3.618, 7.784, 18.282], [-0.308, 10.44, 15.78], [1.61, 2.869, 11.564], [3.727, 2.634, 18.95], [2.894, 3.671, 14.972], [6.991, 4.999, 18.455], [4.628, 3.842, 12.408], [4.359, 2.874, 14.089], [1.511, 9.368, 19.389], [7.839, 6.838, 14.819], [4.98, 8.869, 15.797], [6.838, 1.346, 15.848], [1.547, 5.141, 14.618]]}, "run_times": ["melt and quench of 2 cells with the learned potential PET-MAD, 64 runs (168 atoms): 4,384 to 7,392 s each on 4 vCPUs (AMD EPYC).", "r²SCAN relaxation, 128 runs (168 atoms): 112 to 1,447 s each on 16 vCPUs (AMD EPYC, Intel Xeon).", "HSE06 single point, 4 runs (168 atoms): 461 to 690 s each on 16 vCPUs (AMD EPYC, Intel Xeon)."]}